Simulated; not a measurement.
{"formula": "Ba2In2Sb3", "space_group": "C2/m", "property": "relaxed structure and formation energy", "method": {"name": "r²SCAN+rVV10", "program": "dft"}, "notes": ["A learned potential took the relaxation's first steps, and DFT finished it. No distortion of lower symmetry was looked for, except any that an order of spins or orbitals brings, so the crystal may be unstable against one.", "The values with spin–orbit coupling rest on a further run, with no atom moved. All the others leave it out.", "The hull is built from a list of measured and predicted phases of these elements, in the same method. Most of those were relaxed by a learned potential and then loosely by DFT, which in a few left the potential's cell as it was.", "The states at the Fermi level are averaged over about 0.1 eV.", "A label such as Ba1 counts that element's sites, in the structure's order.", "The formation energy is relative to bcc Ba, fcc In and rhombohedral Sb.", "Our list of phases has no other structure of this formula, so none was compared."], "structure": {"cell": {"a": 17.499, "b": 4.794, "c": 14.598, "beta": 125.67}, "sites": [["Ba", "4i", 0.1003, 0, 0.4619], ["Ba", "4i", 0.2387, 0, 0.8405], ["In", "4i", 0.0981, 0, 0.1664], ["In", "4i", 0.4499, 0, 0.191], ["Sb", "4i", 0.1057, 0, 0.9553], ["Sb", "4i", 0.3463, 0, 0.6881], ["Sb", "4i", 0.4143, 0, 0.3562]], "relaxed_in": "r²SCAN+rVV10", "before_relaxation": {"source": "a calculated one from the Alexandria database", "space_group": "C2/m", "cell": {"a": 17.707, "b": 4.911, "c": 14.764, "beta": 126.41}, "sites": [["Ba", "4i", 0.1032, 0, 0.4592], ["Ba", "4i", 0.2349, 0, 0.8354], ["In", "4i", 0.0961, 0, 0.1646], ["In", "4i", 0.4462, 0, 0.1871], ["Sb", "4i", 0.11, 0, 0.961], ["Sb", "4i", 0.3475, 0, 0.6906], ["Sb", "4i", 0.4226, 0, 0.3677]]}}, "values": {"formation_energy_eV_per_atom": -0.806, "energy_above_hull_meV_per_atom": 36, "cohesive_energy_eV_per_atom": 3.4, "band_gap_eV": 0.0, "states_at_fermi_level_per_eV_per_atom": 0.17, "unenhanced_sommerfeld_coefficient_mJ_per_K2_per_mol_of_atoms": 0.41, "density_g_per_cm3": 5.81, "volume_Å3_per_atom": 35.53, "magnetic_order": "none", "formation_energy_with_spin_orbit_eV_per_atom": -0.809, "band_gap_with_spin_orbit_eV": 0.0, "states_at_fermi_level_with_spin_orbit_per_eV_per_atom": 0.17, "dimensions_of_bonding": 3, "is_polar": false, "nearest_neighbours_Å": {"In–Sb": 2.82, "Ba–Sb": 3.49}, "neighbours": {"Ba1": "7 Sb (3 at 3.59, 2 at 3.69 and 2 at 3.71 Å) and 2 In at 4.02 Å", "Ba2": "6 Sb at 3.49 to 3.66 Å and 4 In (2 at 3.77 and 2 at 3.88 Å)", "In1": "4 Sb (1 at 2.91, 2 at 2.97 and 1 at 3.16 Å), 2 In at 3.70 Å and 2 Ba at 3.77 Å", "In2": "4 Sb (1 at 2.82, 1 at 2.91 and 2 at 2.97 Å), 2 In at 3.70 Å and 4 Ba (2 at 3.88 and 2 at 4.02 Å)", "Sb1": "4 In (1 at 2.91, 2 at 2.97 and 1 at 3.16 Å) and 3 Ba (2 at 3.55 and 1 at 3.57 Å)", "Sb2": "3 In (1 at 2.91 and 2 at 2.97 Å) and 4 Ba (1 at 3.59, 1 at 3.66 and 2 at 3.71 Å)", "Sb3": "1 In at 2.82 Å, 1 Sb at 3.45 Å and 6 Ba (2 at 3.49, 2 at 3.59 and 2 at 3.69 Å)"}, "lowest_mixture_of_other_formulas": [{"formula": "Ba5In4Sb6", "space_group": "Pmmn", "share_of_atoms": 0.804, "formation_energy_eV_per_atom": -0.953, "structure_is_from": "the Materials Project"}, {"formula": "InSb", "space_group": "F-43m", "share_of_atoms": 0.143, "formation_energy_eV_per_atom": -0.201, "structure_is_from": "the Materials Project"}, {"formula": "BaSb2", "space_group": "P2_1/m", "share_of_atoms": 0.054, "formation_energy_eV_per_atom": -0.903, "structure_is_from": "the Materials Project"}], "energy_above_that_mixture_meV_per_atom": 36}, "notes_on_the_results": {"notes": ["No moments survive from a start with parallel spins.", "It has no gap, as the valence and conduction bands overlap, by at least 0.52 eV.", "With spin–orbit coupling it has no gap, as the valence and conduction bands overlap by at least 0.52 eV. Without it there is none, as they overlap by at least 0.52 eV. The two overlaps come from different k-points, so a change in them needn't all be the coupling's."], "on_the_method": {"known_error": "On compounds with a large volume per atom in our tests, it missed measured formation enthalpies by 0.06 eV per atom and volumes by 1.7% on average. Its competing phases and elements may have used any of our builds. Put on one zero, their energies agreed within 0.13 meV per atom in nine of ten, but about one magnetic run in fifty ended in another state."}}, "run_times": {"relaxation_and_ground_state": ["The learned potential PET-MAD, first guess at the structure, which DFT may not use (14 atoms): 12 s on 4 vCPUs (AMD EPYC).", "r²SCAN+rVV10 single point (14 atoms, 20 k-points, spin-polarised): 23 s on 4 vCPUs (AMD EPYC).", "r²SCAN+rVV10 single point, 2 runs (14 atoms, 80 k-points, light settings): 9 s and 15 s (spin-polarised) on 16 vCPUs (AMD EPYC).", "r²SCAN+rVV10 relaxation, 2 runs (14 atoms): 25 s (225 k-points, 2 steps) and 50 s (108 k-points, 11 steps) on 16 vCPUs (AMD EPYC).", "r²SCAN+rVV10 single point with band energies, 2 runs (14 atoms, 108 k-points): 16 s (bands at 24 k-points) and 24 s (bands at 156 k-points) on 16 vCPUs (AMD EPYC).", "r²SCAN+rVV10 single point with density of states (14 atoms, 40 k-points, 320-point k-mesh for the density of states): 18 s on 16 vCPUs (AMD EPYC).", "r²SCAN+rVV10+SOC single point with density of states (14 atoms, 40 k-points, 320-point k-mesh for the density of states): 56 s on 16 vCPUs (AMD EPYC).", "r²SCAN+rVV10+SOC single point with band energies (14 atoms, 40 k-points, bands at 10 k-points): 22 s on 16 vCPUs (AMD EPYC).", "Together these used 65 vCPU-minutes."]}}